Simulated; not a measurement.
{"formula": "ScFeRu", "space_group": "Imma", "property": "Mössbauer parameters", "of": {"nucleus": "99Ru"}, "method": {"name": "r²SCAN", "program": "dft", "known_error": "In our tests its isomer shifts missed 11 measured ones by 0.06 mm/s on average, of a range of 1.9."}, "notes": ["The parameters are for atoms at rest. Velocities are for the γ ray of 89.4 keV. The coupling is eQVzz, for the excited level's tabulated quadrupole moment Q of +231 mb (Stone, IAEA, INDC(NDS)-0833, 2021).", "The hyperfine field rests on the calculated magnetic order, leaves out its orbital and dipolar parts, which can be as large, and isn't given as a value. In our tests on two oxides, with parallel spins, it was 0.9 and 2.9 times the measured one.", "The isomer shift is against Ru metal, from the density at the nucleus by a straight line that is fitted to the measured shifts of 11 sites. Four of those are complex ions, which we calculated in salts of our own choice. We haven't compared this nucleus's calculated couplings with measured ones.", "The gradients are those of the magnetic state, whose order, uneven filling of the orbitals or slight distortion can give a site a gradient or an asymmetry that the structure's symmetry forbids.", "The remaining notes are on the crystal's structure and ground state.", "r²SCAN puts the magnetic metals Cr, Fe and Co too low in energy beside many of their compounds, so one that has been made can seem unstable, most of all where that element is among its competing phases.", "r²SCAN can give a metal moments that are too large, or that the real one lacks, and can choose the wrong order."], "values": {"sites": {"Ru": {"isomer_shift_mm_per_s": 0.19, "quadrupole_coupling_mm_per_s": -0.42, "Vzz_1e21_V_per_m2": -5.45, "asymmetry": 0.27, "Vzz_axis": "at 35° to its shortest bond (to Fe)", "contact_hyperfine_field_T": null}}}, "structure": {"cell": {"a": 5.026, "b": 5.199, "c": 7.145}, "sites": [["Sc", "4e", 0, 0.25, 0.6263], ["Fe", "4c", 0.25, 0.25, 0.25], ["Ru", "4a", 0, 0, 0]], "relaxed_in": "r²SCAN", "starting_structure": "a calculated one from the Alexandria database"}, "ground_state": {"method": "r²SCAN", "program": "dft", "energy_above_hull_meV_per_atom": 34, "magnetic_order": "ferromagnetic"}, "notes_on_the_results": {"notes": ["At Ru the calculation gives a contact hyperfine field of −26.3 T, counted as positive along the crystal's net spin moment.", "By Löwdin's projections, Ru's d orbitals hold 7.48 electrons, and dxy + dx²−y² − (dxz + dyz)/2 − dz² is +0.13, with z along the axis of Vzz. These counts move charge from anions to cations, so they compare only between sites with like neighbours, and to about 0.03 electron. A positive imbalance makes Vzz more positive, but uneven p orbitals, which aren't counted, often outweigh it."]}, "run_times": {"this_property": ["r²SCAN single point with electric field gradients, 2 runs (6 atoms, spin-polarised): 38 s (1,944 k-points) and 75 s (16×16×16 k-mesh) on 16 vCPUs (AMD EPYC).", "r²SCAN single point (6 atoms, 10×10×10 k-mesh, spin-polarised): 1.7 min on 4 vCPUs (AMD EPYC).", "Together these used 37 vCPU-minutes."]}}